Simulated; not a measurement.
{"formula": "TiW7", "space_group": "Im-3m", "property": "core-level shift in X-ray photoemission", "of": {"line": "Ti 2p", "reference": "titanium, in space group 194"}, "method": {"name": "r²SCAN without spin–orbit coupling, with a core electron lifted to the Fermi level on one atom in a supercell of 32 atoms, and the valence electrons relaxed (ΔSCF). Our own script subtracts the reference crystal's result", "program": "VASP 6.6.1", "known_error": "In our tests on 43 lines of metals it missed the measured shifts by 0.3 eV on average, and Pd's and Pt's in intermetallics were about 0.6 too high."}, "notes": ["A positive shift is a higher binding energy than the reference's. The initial-state part is from the level's depth in the ground state, and the screening part is positive where the hole is screened less well than in the reference. Satellites, vibrations and surfaces are left out.", "The level's depth is from the crystal's own cell, and the screening part from two runs of the supercell with the same settings, with the hole and without. There the hole's atom is a species of its own, and the others may have softer PAW files.", "The reference was calculated at its measured structure."], "structure": {"cell": {"a": 6.325}, "sites": [["Ti", "2a", 0, 0, 0], ["W", "6b", 0, 0.5, 0.5], ["W", "8c", 0.25, 0.25, 0.25]], "relaxed_in": "r²SCAN", "starting_structure": "an ordered model of a disordered alloy, made by putting other elements into a structure from the Materials Project or the Crystallography Open Database and relaxing it with the learned potential PET-OMat"}, "values": {"binding_energy_from_the_fermi_level_eV": 453.23, "binding_energy_shift_eV": -0.57, "initial_state_part_eV": -0.9, "screening_part_eV": 0.33, "counted_from": "the Fermi level", "reference_counted_from": "the Fermi level"}, "ground_state": {"method": "r²SCAN", "program": "our DFT code", "energy_above_hull_meV_per_atom": 7, "magnetic_order": "none"}, "notes_on_the_results": {"notes": ["The remaining notes are on the crystal's structure and ground state.", "The crystal lies 7 meV per atom above another structure of this formula, one from OQMD in space group P4/mmm."]}, "run_times": {"this_property": ["VASP, r²SCAN ground state with its core levels, 2 runs: 37 s (2 atoms, 6,776 k-points) and 56 s (8 atoms, 9×9×9 k-mesh) on 16 vCPUs (AMD EPYC).", "VASP, r²SCAN ΔSCF core-level binding energy from a ground state and a core-hole run, 2 runs (4×4×4 k-mesh): 8.3 min (36 atoms) and 8.6 min (32 atoms) on 16 vCPUs (AMD EPYC).", "Together these used 4.9 vCPU-hours.", "Its runs, timed or not, include those on its reference."]}}